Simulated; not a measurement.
{"formula": "YAgGa2Al2", "space_group": "P-3m1", "property": "optical response and colour of a metal", "method": {"name": "r²SCAN", "program": "dft", "known_error": "In our tests on 21 metals, its reflectance near 633 nm missed the measured one by 4 percentage points in the median, but by 19 to 28 in copper, TiN and AuAl₂, and in an earlier test by 38 in VN."}, "notes": ["The spectrum is that of independent particles, without local fields or spin–orbit coupling. The free electrons' damping isn't calculated, but taken as 0.1 eV. The transitions between bands are smeared by 0.1 eV, and their lifetimes, which would smooth peaks and dips, are left out.", "A reflectance is a flat surface's at normal incidence, and the colour is that of its mirror reflection in daylight. They and ε are means over polarisations. The film is free-standing and has that mean ε, and the sunlight is AM1.5G. The sphere is far smaller than the wavelength, and a value for a range is a mean over photon energy. The dip is the lowest clear local minimum from 390 to 750 nm, and its place is only rough.", "The lowest plasmon is taken as the first energy at which ε₁ rises through zero with an ε₂ under 2, or under 5 if that zero is sharp. The strongest peak of energy loss can lie far higher. Over 8 eV ε₁ often grazes zero, so the plasmon can be many eV wide, and another zero could have counted. Its energy hasn't been tested against measurement."], "values": {"unscreened_plasma_energy_of_free_electrons_eV": 3.98, "polarisation_of_plasmon_and_onset": "none, as they are those of the mean ε", "lowest_plasmon_eV": 14.09, "interband_onset_eV": null, "reflectance_percent": {"450 nm": 57, "550 nm": 60, "633 nm": 60, "650 nm": 60}, "permittivity_at_633_nm": {"ε1": -1.8, "ε2": 27}, "dip_in_reflectance": {"wavelength_nm": 460, "reflectance_percent": 57}, "interband_ε2": {"0.5 eV": 68, "0.75 eV": 57, "1 eV": 43, "1.25 eV": 38, "1.5 eV": 34, "2 eV": 27, "3 eV": 22, "5 eV": 7.1}, "plasmonic_quality_−ε1/ε2_at_633_nm": 0.07, "colour_CIELAB": {"L*": 82, "a*": -1, "b*": 2, "C*": 2}, "sunlight_absorbed_by_an_opaque_piece_percent": 37, "daylight_through_a_10_nm_film_percent": 16, "width_of_hyperbolic_range_eV": 0.0, "absorption_of_a_small_sphere_in_water_um2_per_um3": {"400 to 700 nm": 11, "700 to 1350 nm": 3.9}, "mean_interband_ε2_from_800_to_2500_nm": 46}, "structure": {"cell": {"a": 4.347, "c": 6.789}, "sites": [["Y", "1a", 0, 0, 0], ["Ag", "1b", 0, 0, 0.5], ["Ga", "2d", "1/3", "2/3", 0.241], ["Al", "2d", "1/3", "2/3", 0.6886]], "relaxed_in": "r²SCAN", "starting_structure": "a calculated one from the Alexandria database"}, "ground_state": {"method": "r²SCAN", "program": "dft", "energy_above_hull_meV_per_atom": 81, "magnetic_order": "none"}, "notes_on_the_results": {"notes": ["The free electrons' plasma energy is 3.98 eV (4.0 across c and 3.9 along c). The mean ε₁ first rises through zero at 1.44 eV, but with an ε₂ of 35 that is too damped to count as a plasmon. The lowest zero that is sharp, or has little loss, is the plasmon at 14.09 eV.", "The mean ε₂ of the transitions between bands is already over 1 at 0.3 eV, the lowest energy that is looked at, so no onset is given. A clear window, in which it stays under 1 just above the plasmon, is looked for only where the plasmon lies under 5 eV.", "The absorption of a small sphere of it in water has no strong, clear peak between 0.5 and 5 eV, but rises to 66 μm² per μm³ by 5 eV. The sphere's plasmon needs ε₁ near −3.5 and a small ε₂.", "From 0.79 eV to 1.71 eV, ε₁ is negative for one polarisation and positive for another, and that is the widest of several such stretches. But to count as hyperbolic it has to be larger in size than ε₂ in both, and no such range is 0.05 eV wide. Within that stretch it comes nearest at 1.48 eV, where ε is 3.6 + 36i across c and −6.6 + 32i along c."]}, "run_times": {"this_property": ["r²SCAN single point with independent-particle optics (6 atoms, 700 k-points, 70 bands, k·p interpolation between the k-points): 51 s on 4 vCPUs (Intel Xeon)."]}}